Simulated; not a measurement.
{"formula": "Ag2Al2Te3Se", "space_group": "C2", "property": "orbital make-up of the electronic states", "method": {"name": "r²SCAN+rVV10, with Löwdin's projections of the states", "program": "our DFT code", "known_error": "In our tests on 61 crystals, our DFT code and VASP agreed within 0.05 eV on a centre and 1 point on a share nine times in ten, but another choice of orbitals often changes a share by 10 to 60% of itself, and typically moves a centre by 0.1 eV, or by 0.3 for an early metal's d and 0.7 for a metal's p."}, "notes": ["Our DFT code projects the states on free atoms' orbitals, made orthogonal by Löwdin's method, and our own script averages over energy, so counts and shares are approximate.", "A shell's centre is the mean energy of the middle 80% of its filled states, over all its element's atoms, and its marks are the means around their 10% and 90% points. Its count includes its share of the bonds, so a formally empty shell has one too.", "Energies are from the valence-band top, and states are counted down to −12 eV, or −17 for Al 3p, Te 5s, Te 5p and Se 4p. A shell may have gaps between its marks, so its centre is a mean and needn't be a level. Weight in a distant band can pull a mark far out, and the centre too.", "The shares of the highest filled and the lowest empty state are means over any states that are degenerate with them. Those within 0.3 eV can differ, since a flatter band nearby can outweigh that state.", "These states are calculated without spin–orbit coupling, which would split Se 4p and Te 5p.", "The remaining notes are on the crystal's structure and ground state.", "r²SCAN+rVV10 puts Cu's and Ag's filled d levels too high, so such a compound's gap is typically 0.6 to 1.1 eV too narrow, and can close.", "With spin–orbit coupling a gap in r²SCAN+rVV10 is usually too narrow, so it needn't be nearer the real one than the gap without."], "caution": "Some of these results are doubtful; see the notes after them.", "values": {"filled_shells": {"Ag 4d": {"electrons_per_atom": 9.9, "centre_eV": -3.55, "lower_mark_eV": -4.3, "upper_mark_eV": -1.8}, "Al 3p": {"electrons_per_atom": 1.8, "centre_eV": null, "lower_mark_eV": null, "upper_mark_eV": -1.6}, "Te 5s": {"electrons_per_atom": 1.7, "centre_eV": -11.22, "lower_mark_eV": -11.7, "upper_mark_eV": -7.6}, "Te 5p": {"electrons_per_atom": 4.6, "centre_eV": -2.55, "lower_mark_eV": -5.0, "upper_mark_eV": -0.5}, "Se 4p": {"electrons_per_atom": 4.7, "centre_eV": -3.26, "lower_mark_eV": -5.6, "upper_mark_eV": -1.0}}, "shares_within_0.3_eV_of_the_valence_band_top_percent": {"Te 5p": 64, "Ag 4d": 18, "Se 4p": 12, "Al 3p": 2, "the rest": 4}, "shares_within_0.3_eV_of_the_conduction_band_bottom_percent": {"Te 5s": 15, "Al 3p": 9, "Te 5p": 7, "Se 4p": 3, "Ag 4d": 1, "the rest": 66}, "shares_of_the_highest_filled_state_percent": {"Te 5p": 62, "Ag 4d": 18, "Se 4p": 17, "the rest": 3}, "shares_of_the_lowest_empty_state_percent": {"Te 5s": 19, "Al 3p": 6, "Te 5p": 2, "Se 4p": 1, "the rest": 72}}, "structure": {"cell": {"a": 13.175, "b": 6.289, "c": 6.218, "beta": 117.11}, "sites": [["Ag", "4c", 0.1188, 0, 0.8582], ["Al", "4c", 0.1205, 0.4774, 0.3822], ["Te", "2a", 0, 0.7102, 0], ["Te", "4c", 0.25, 0.7346, 0.7307], ["Se", "2b", 0, 0.27, 0.5]], "relaxed_in": "r²SCAN+rVV10", "starting_structure": "a calculated one from the Open Quantum Materials Database"}, "ground_state": {"method": "r²SCAN+rVV10", "program": "our DFT code", "energy_above_hull_meV_per_atom": 15, "magnetic_order": "none"}, "notes_on_the_results": {"notes": ["Part of Al 3p lies far down, among the s bands, which pull its lower mark down to −11.9 eV, and can pull its centre too, which comes out at −5.16 eV, so neither is given as a value.", "The rest of the states lies in shells that aren't named, such as most elements' outer s, or in no orbital, as between the atoms. At the conduction-band bottom it is so large that the named shells are a poor description. Most metals' empty p shells aren't projected on, so their neighbours' counts and shares take in part of that weight."]}, "run_times": {"this_property": ["Our DFT code, r²SCAN+rVV10 single point with density of states (8 atoms, 5×5×5 k-mesh, 10×10×10 k-mesh for the density of states): 42 s on 16 vCPUs (AMD EPYC)."]}}